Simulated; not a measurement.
{"formula": "K4GeSiSe6", "space_group": "P1", "property": "Bader charges", "method": {"name": "r²SCAN+rVV10, with Bader's analysis of the density", "program": "our DFT code", "known_error": "In our tests on over 100 crystals, our DFT code's and VASP's mean charges of an element differed by 0.01 e in the median, and by about 0.3 e at most, in perchlorates, where our DFT code's match a calculation with all the electrons."}, "notes": ["Sites are numbered by element in the order of the structure's list, and are given only where an element's atoms differ by 0.05 e or more.", "A Bader charge is not an oxidation state: in a salt it's usually smaller, and in an alloy it also counts how the atoms share the space.", "Our own script averages the atoms' charges, and gives any maximum of the density on a bond between two like atoms of a non-metal or metalloid to those atoms.", "The remaining notes are on the crystal's structure and ground state.", "The gap in r²SCAN+rVV10 is typically 20 to 30% too narrow, by our tests."], "structure": {"cell": {"a": 6.819, "b": 7.346, "c": 8.466, "alpha": 74.27, "beta": 71.91, "gamma": 66.48}, "sites": [["K", "1a", 0, 0, 0], ["K", "1a", 0.1943, 0.403, 0.2429], ["K", "1a", 0.4533, 0.7396, 0.4342], ["K", "1a", 0.7467, 0.6573, 0.8069], ["Ge", "1a", 0.4615, 0.2578, 0.8069], ["Si", "1a", 0.737, 0.1409, 0.4359], ["Se", "1a", 0.2574, 0.5869, 0.8374], ["Se", "1a", 0.383, 0.1537, 0.589], ["Se", "1a", 0.4722, 0.0112, 0.0419], ["Se", "1a", 0.7269, 0.378, 0.207], ["Se", "1a", 0.8265, 0.2395, 0.6412], ["Se", "1a", 0.9377, 0.8239, 0.4034]], "relaxed_in": "r²SCAN+rVV10", "starting_structure": "a calculated one from the Open Quantum Materials Database"}, "values": {"mean_charges_e": {"K": 0.82, "Ge": 1.04, "Si": 2.22, "Se": -1.09}, "charges_of_unlike_sites_e": {"Se1": -0.96, "Se2": -1.02, "Se3": -0.94, "Se4": -1.31, "Se5": -0.99, "Se6": -1.32}, "mean_basin_volumes_Å3": {"K": 22.3, "Ge": 16.0, "Si": 8.7, "Se": 41.7}}, "ground_state": {"method": "r²SCAN+rVV10", "program": "our DFT code", "energy_above_hull_meV_per_atom": 1, "magnetic_order": "none"}, "run_times": {"this_property": ["Our DFT code, r²SCAN+rVV10 single point with Bader charges (12 atoms, 120 k-points): 42 s on 16 vCPUs (Intel Xeon)."]}}